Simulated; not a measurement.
{"title": "He dissolved in Mo, between its sites and at its vacancies", "series": ["He in elemental metals, at vacancies", "He in elemental metals, between the sites", "Light impurities in Mo, at vacancies", "Light impurities in Mo, between the sites"], "method": "Plane-wave PAW DFT in VASP 6.6.1, in a neutral periodic cell of the ideal crystal, of fixed size, with no spin–orbit coupling. The supercells have no spin, though PBEsol tested the guest's main structures for a moment. The learned potentials PET-MAD-S 1.6 and PET-OMAD-S 1.0 proposed structures and shaped the optimiser's steps, and give none of the values. r²SCAN relaxed them with quicker settings: a coarse 2×2×2 k-mesh, a smearing of 0.2 eV, a cutoff of 400 eV, and softer PAW datasets, some with fewer semicore shells. Those also gave the guest's force constants, by central differences with the host held still. Its final energies are single points at 500 eV, with the recommended or harder datasets, on a 5×5×5 mesh in the coarse mesh's density (Harris's energy), extrapolated from a smearing of 0.1 eV to none. For those each structure was given any symmetry that it had within 0.1 Å, and stretched to those datasets' lattice, which was relaxed at 800 eV. r²SCAN+rVV10, PBEsol and RPBE gave single points at those structures on the coarse mesh, stretched to each one's own lattice (for r²SCAN+rVV10 only to first order, by the pressure), and take r²SCAN's correction for the mesh and its force constants. Each relaxed its own gases and elements.", "search": "Each potential relaxed the guest from starts all over the crystal and within 2.8 Å of each vacancy, and shook the lowest forms. r²SCAN screened the unlike low ones by single points, and relaxed the likeliest. A lower form can be missed, and the guest meets no other defect or guest. Twenty random cases were searched again, harder and from another seed but with the same potentials. They gave no lower interstitial, and one trap that was 0.04 eV lower. ", "definitions": "A solution energy is that of putting one guest atom in the crystal, in the lowest form found, and is positive where that costs energy. It's static unless it has the zero-point energies, of the guest and the gas alone. At a vacancy the guest may take the empty site or lie beside it, and the removed atom joins the host. A binding energy is that gained when an interstitial guest meets a vacancy that is already there. A solubility is the guests per host atom in equilibrium with 1 bar of each named gas, for an ideal gas and guests that don't meet. Above about −2 it only says how far the guest's activity must fall for the solution to be dilute, and any compound that the guest forms with the host would cap it. Values at a temperature count the guest's own harmonic vibrations and its equivalent places, but not the host's vibrations, expansion, melting or changes of phase, which can be worth a decade or two. A relaxation volume is the defect's swelling of the crystal at a fixed shape: the rise in the cell's pressure times its volume, over the bulk modulus for an even scaling of the perfect crystal. A free crystal's can differ much where the crystal is anisotropic or its atoms shift under pressure, and a small one even in sign. The strain energy is roughly what the even swelling would release, and hasn't been taken off.", "known_errors": "The main method was set against measurements of helium in metals, few of which are the metals of chips: 3 vacancies' binding or dissociation energies were off by 18% on average (0.52 eV, at worst 0.86, and 3 too high), and their changes between hosts by 21%, with the right sign in 3 of the 3 large ones. That had too few cases for a verdict. Any other quantity here is unchecked. In tests, a still finer mesh moved solution and binding energies by up to 0.07 eV (6%) in eight cases, harder datasets at 600 eV by up to 0.04 eV (1%) in six, and a self-consistent density moved five solution energies by up to 0.03 eV (1%). Seventeen metals' vacancies were within 3% of a second program's. The fine mesh's own correction can be 0.6 eV (20 to 60%), so the other methods, which borrow it, aren't wholly independent. The cell's size wasn't tested. Relaxation volumes come from the coarse mesh, and were up to 12% off for five interstitials, and probably about 20% for copper's vacancy, though one doubtful test gave 50%.", "host": {"name": "Mo", "structure": "body-centred cubic", "space_group": "Im-3m (229)", "r²SCAN lattice constants, Å": [3.156, 3.156, 3.156], "r²SCAN bulk modulus, under a uniform stretch with no relaxation, GPa": 270, "supercell": "108 sites, about 13 Å or more from their images"}, "forms": {"as an interstitial": {"solution energy, eV": {"from He gas": {"static": {"r²SCAN": 5.38, "r²SCAN+rVV10": 5.39, "PBEsol": 5.18, "RPBE": 5.48}, "with zero-point energies": {"r²SCAN": 5.47, "r²SCAN+rVV10": 5.48, "PBEsol": 5.27, "RPBE": 5.57}}}, "agreement": "r²SCAN, r²SCAN+rVV10, PBEsol and RPBE put the static solution energy from He gas from 5.18 to 5.48 eV, a spread of 6% of r²SCAN's value.", "log₁₀ of the solubility in this form": {"under He": {"100 °C": {"r²SCAN": -78.6, "r²SCAN+rVV10": -78.8, "PBEsol": -75.9, "RPBE": -80.0}, "400 °C": {"r²SCAN": -46.0, "r²SCAN+rVV10": -46.1, "PBEsol": -44.5, "RPBE": -46.7}, "800 °C": {"r²SCAN": -30.8, "r²SCAN+rVV10": -30.9, "PBEsol": -29.9, "RPBE": -31.3}}}, "r²SCAN's lowest form": {"form": "The guest lies 1.76 Å from the nearest site, which is one of Mo.", "guest's nearest atoms' distances, Å": {"Mo": [1.93, 1.93, 1.93, 1.93]}, "guest's Bader charge, e": -0.19, "guest's Bader volume, Å³": 3.4, "quanta of the guest's vibrations, meV": [55, 61, 61], "relaxation volume, Å³": 6.0, "strain energy of the fixed cell, eV": 0.02, "atoms around the guest (x y z from it, Å)": "Mo 0.00 -1.72 -0.88; Mo -1.72 0.00 0.88; Mo 0.00 1.72 -0.88; Mo 1.72 0.00 0.88; Mo 0.00 1.59 2.38; Mo 0.00 -1.59 2.38; Mo 1.59 0.00 -2.38; Mo -1.59 0.00 -2.38"}}, "at a vacancy": {"lone vacancy's formation energy, eV": {"r²SCAN": 3.09, "r²SCAN+rVV10": 3.22, "PBEsol": 2.96, "RPBE": 2.77}, "solution energy, with the making of the vacancy, eV": {"from He gas": {"static": {"r²SCAN": 4.8, "r²SCAN+rVV10": 4.9, "PBEsol": 4.59, "RPBE": 4.56}, "with zero-point energies": {"r²SCAN": 4.87, "r²SCAN+rVV10": 4.98, "PBEsol": 4.66, "RPBE": 4.64}}}, "binding energy, eV": {"static": {"r²SCAN": 3.67, "r²SCAN+rVV10": 3.72, "PBEsol": 3.56, "RPBE": 3.69}, "with zero-point energies": {"r²SCAN": 3.69, "r²SCAN+rVV10": 3.73, "PBEsol": 3.57, "RPBE": 3.71}}, "agreement": "r²SCAN, r²SCAN+rVV10, PBEsol and RPBE put the static binding energy from 3.56 to 3.72 eV, a spread of 4% of r²SCAN's value.", "log₁₀ of the vacancies per host atom that would trap half of the guests": {"100 °C": {"r²SCAN": -49.1, "r²SCAN+rVV10": -49.7, "PBEsol": -47.6, "RPBE": -49.3}, "400 °C": {"r²SCAN": -26.9, "r²SCAN+rVV10": -27.3, "PBEsol": -26.1, "RPBE": -27.1}, "800 °C": {"r²SCAN": -16.7, "r²SCAN+rVV10": -16.9, "PBEsol": -16.2, "RPBE": -16.8}}, "log₁₀ of the solubility in this form, with vacancies in equilibrium": {"under He": {"100 °C": {"r²SCAN": -71.2, "r²SCAN+rVV10": -72.6, "PBEsol": -68.4, "RPBE": -68.1}, "400 °C": {"r²SCAN": -42.2, "r²SCAN+rVV10": -42.9, "PBEsol": -40.6, "RPBE": -40.4}, "800 °C": {"r²SCAN": -28.6, "r²SCAN+rVV10": -29.1, "PBEsol": -27.7, "RPBE": -27.5}}}, "in r²SCAN": {"form": "The guest is on a site of Mo, 0.0 Å from its centre.", "guest's nearest atoms' distances, Å": {"Mo": [2.74, 2.74, 2.74, 2.74, 2.74, 2.74, 2.74, 2.74, 3.14, 3.14, 3.14, 3.14, 3.14, 3.14]}, "guest's Bader charge, e": -0.12, "guest's Bader volume, Å³": 5.4, "quanta of the guest's vibrations, meV": [50, 50, 50], "relaxation volume, Å³": -3.1, "strain energy of the fixed cell, eV": 0.0, "atoms around the guest (x y z from it, Å)": "Mo 1.58 -1.58 1.58; Mo -1.58 -1.58 -1.58; Mo -1.58 1.58 1.58; Mo -1.58 -1.58 1.58; Mo 1.58 1.58 -1.58; Mo 1.58 -1.58 -1.58; Mo 1.58 1.58 1.58; Mo -1.58 1.58 -1.58; Mo 0.00 -3.14 0.00; Mo 0.00 0.00 3.14; Mo -3.14 0.00 0.00; Mo 3.14 0.00 0.00; Mo 0.00 3.14 0.00; Mo 0.00 0.00 -3.14"}}}, "run_times": ["a perfect crystal, relaxed in r²SCAN in VASP, 3 runs (1 atoms): 62 to 124 s each on 32 vCPUs (AMD EPYC).", "a perfect crystal, relaxed in PBEsol in VASP, 2 runs (1 atoms): 40 to 48 s each on 32 vCPUs (AMD EPYC).", "a perfect crystal, relaxed in RPBE in VASP, 2 runs (1 atoms): 36 to 49 s each on 32 vCPUs (AMD EPYC).", "a perfect crystal, relaxed in r²SCAN+rVV10 in VASP, 2 runs (1 atoms): 50 to 160 s each on 32 vCPUs (AMD EPYC).", "a reference gas, relaxed in r²SCAN in VASP, with its vibrations (1 atoms): 48 s on 16 vCPUs (AMD EPYC).", "a reference gas, relaxed in PBEsol in VASP, with its vibrations (1 atoms): 33 s on 16 vCPUs (AMD EPYC).", "a reference gas, relaxed in RPBE in VASP, with its vibrations (1 atoms): 43 s on 16 vCPUs (AMD EPYC).", "a reference gas, relaxed in r²SCAN+rVV10 in VASP, with its vibrations (1 atoms): 65 s on 16 vCPUs (AMD EPYC).", "single points in r²SCAN and r²SCAN+rVV10 in VASP, with Bader charges by critic2, and r²SCAN's levels on the fine mesh, 5 runs (107 to 109 atoms): 4,236 to 9,405 s each on 32 vCPUs (AMD EPYC).", "a PBEsol single point in VASP, on the coarse mesh, 5 runs (107 to 109 atoms): 1,063 to 1,900 s each on 16 vCPUs (AMD EPYC, Intel Xeon).", "a RPBE single point in VASP, on the coarse mesh, 5 runs (107 to 109 atoms): 1,213 to 3,835 s each on 16 vCPUs (AMD EPYC, Intel Xeon).", "a search for forms and paths with the learned potential PET-MAD-S 1.6, which only proposes structures (109 atoms): 2,959 s on 8 vCPUs (AMD EPYC).", "a search for forms and paths with the learned potential PET-OMAD-S 1.0, which only proposes structures (109 atoms): 793 s on 8 vCPUs (AMD EPYC).", "the choice of the next runs, with any further paths from the learned potential PET-MAD-S 1.6, 4 runs: 2 s each on 4 vCPUs (AMD EPYC, Intel Xeon).", "a r²SCAN single point in VASP, to screen a proposed structure, 6 runs (107 to 109 atoms): 1,088 to 1,343 s each on 16 vCPUs (AMD EPYC, Intel Xeon).", "a r²SCAN relaxation in VASP, with the guest's force constants, 3 runs (108 to 109 atoms): 3,632 to 12,151 s each on 32 vCPUs (AMD EPYC, Intel Xeon).", "a r²SCAN search for a saddle in VASP, with the guest's force constants and a descent to its ends, 2 runs (109 atoms): 4,050 to 6,991 s each on 32 vCPUs (AMD EPYC, Intel Xeon).", "PBEsol single points in VASP, with and without spin, 3 runs (108 to 109 atoms): 3,260 to 3,633 s each on 16 vCPUs (AMD EPYC).", "a search for single sites' forms with the learned potential PET-MAD-S 1.6, which only proposes structures (107 atoms): 190 s on 4 vCPUs (AMD EPYC).", "a search for single sites' forms with the learned potential PET-OMat-S 1.0, which only proposes structures (107 atoms): 145 s on 4 vCPUs (AMD EPYC).", "a r²SCAN relaxation in VASP (107 atoms): 2,595 s on 32 vCPUs (AMD EPYC).", "a search for the guest's forms at a vacancy with the learned potential PET-MAD-S 1.6, which only proposes structures (108 atoms): 231 s on 8 vCPUs (AMD EPYC).", "a search for the guest's forms at a vacancy with the learned potential PET-OMAD-S 1.0, which only proposes structures (108 atoms): 161 s on 8 vCPUs (AMD EPYC)."]}